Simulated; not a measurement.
{"formula": "Pd2Zn5", "space_group": "C2/c", "property": "optical response and colour of a metal", "method": {"name": "r²SCAN", "program": "dft", "known_error": "In our tests on 21 metals, its reflectance near 633 nm missed the measured one by 4 percentage points in the median, but by 19 to 28 in copper, TiN and AuAl₂, and in an earlier test by 38 in VN."}, "notes": ["The spectrum is that of independent particles, without local fields or spin–orbit coupling. The free electrons' damping isn't calculated, but taken as 0.1 eV. The transitions between bands are smeared by 0.1 eV, and their lifetimes, which would smooth peaks and dips, are left out.", "A reflectance is a flat surface's at normal incidence, and the colour is that of its mirror reflection in daylight. They and ε are means over polarisations. The film is free-standing and has that mean ε, and the sunlight is AM1.5G. The sphere is far smaller than the wavelength, and a value for a range is a mean over photon energy.", "The lowest plasmon is taken as the first energy at which ε₁ rises through zero with an ε₂ under 2, or under 5 if that zero is sharp. The strongest peak of energy loss can lie far higher. Over 8 eV ε₁ often grazes zero, so the plasmon can be many eV wide, and another zero could have counted. Its energy hasn't been tested against measurement."], "caution": "The crystal's structure or ground state is in some doubt; see the notes after the results.", "values": {"unscreened_plasma_energy_of_free_electrons_eV": 6.63, "least_unscreened_plasma_energy_over_polarisations_eV": 5.92, "polarisation_of_plasmon_and_onset": "in the direction in which the crystal conducts best", "lowest_plasmon_eV": 11.39, "interband_onset_eV": null, "reflectance_percent": {"450 nm": 49, "550 nm": 66, "633 nm": 76, "650 nm": 77}, "permittivity_at_633_nm": {"ε1": -14, "ε2": 11}, "interband_ε2": {"0.5 eV": 88, "0.75 eV": 56, "1 eV": 39, "1.25 eV": 26, "1.5 eV": 17, "2 eV": 10, "3 eV": 11, "5 eV": 6.1}, "plasmonic_quality_−ε1/ε2_at_633_nm": 1.3, "colour_CIELAB": {"L*": 85, "a*": 3, "b*": 16, "C*": 16}, "sunlight_absorbed_by_an_opaque_piece_percent": 26, "daylight_through_a_10_nm_film_percent": 37, "width_of_hyperbolic_range_eV": 0.0, "absorption_of_a_small_sphere_in_water_um2_per_um3": {"400 to 700 nm": 22, "700 to 1350 nm": 2.7}, "mean_interband_ε2_from_800_to_2500_nm": 42}, "structure": {"cell": {"a": 12.209, "b": 4.647, "c": 6.942, "beta": 94.02}, "sites": [["Pd", "8f", 0.0798, 0.1776, 0.1069], ["Zn", "4e", 0, 0.6867, 0.25], ["Zn", "8f", 0.1354, 0.3252, 0.4615], ["Zn", "8f", 0.2152, 0.1574, 0.8243]], "relaxed_in": "r²SCAN", "starting_structure": "a calculated one from the Alexandria database"}, "ground_state": {"method": "r²SCAN", "program": "dft", "energy_above_hull_meV_per_atom": 33, "magnetic_order": "none"}, "notes_on_the_results": {"notes": ["The free electrons' plasma energy is 6.63 eV (7.0 at 41° from a, 6.9 along b and 5.9 at 37° from c). The plasmon is given for light polarised in the direction in which the crystal conducts best. With the transitions between bands, the lowest plasmon lies at 11.39 eV, where that polarisation's ε₁ rises through zero and ε₂, with the free electrons' part, is 1.6.", "Up to 8 eV, the mean ε₂ of the transitions between bands has a local peak of 11 at 3.1 eV. For light polarised in the direction in which the crystal conducts best, the ε₂ of the transitions between bands is already over 1 at 0.3 eV, the lowest energy that is looked at, so no onset is given. A clear window, in which it stays under 1 just above the plasmon, is looked for only where the plasmon lies under 5 eV.", "At 633 nm, by axis, ε is −18 + 9.0i along b, −14 + 8.3i at 25° from c and −9.6 + 15i at 21° from a. Depending on the polarisation, the reflectance runs from 65 to 82%, a contrast of 17 points.", "The absorption of a small sphere of it in water has no strong, clear peak between 0.5 and 5 eV, but rises to 88 μm² per μm³ by 5 eV. The sphere's plasmon needs ε₁ near −3.5 and a small ε₂.", "The remaining notes are on the crystal's structure and ground state.", "Learned potentials relaxed some other structures of this formula and put them higher, and DFT didn't calculate them, so one may still be lower."]}, "run_times": {"this_property": ["r²SCAN single point with independent-particle optics (14 atoms, 320 k-points, 80-point k-mesh for the optics, 179 bands, k·p interpolation between the k-points): 52 s on 16 vCPUs (AMD EPYC)."]}}